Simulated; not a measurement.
{"formula": "Rb3Ac2PaTe6", "space_group": "C2/m", "property": "orbital make-up of the electronic states", "method": {"name": "r²SCAN+rVV10, with Löwdin's projections of the states", "program": "our DFT code", "known_error": "In our tests on 61 crystals, our DFT code and VASP agreed within 0.05 eV on a centre and 1 point on a share nine times in ten, but another choice of orbitals often changes a share by 10 to 60% of itself, and typically moves a centre by 0.1 eV, or by 0.3 for an early metal's d and 0.7 for a metal's p."}, "notes": ["Our DFT code projects the states on free atoms' orbitals, made orthogonal by Löwdin's method, and our own script averages over energy, so counts and shares are approximate.", "A shell's centre is the mean energy of the middle 80% of its filled states, over all its element's atoms, and its marks are the means around their 10% and 90% points. Its count includes its share of the bonds, so a formally empty shell has one too.", "Energies are from the Fermi level, and states are counted down to −12 eV, or −17 for Rb 4p, Ac 6d, Pa 6d, Te 5s and Te 5p. A shell may have gaps between its marks, so its centre is a mean and needn't be a level. Weight in a distant band can pull a mark far out, and the centre too.", "In reality the 5f states of Pa are much changed by spin–orbit coupling and by correlation, which are left out, so their figures are only a rough guide.", "Densities of states are of both spins, and are converged to about 5%, except beside narrow peaks and in dips. Those at the Fermi level are averaged over about 0.1 eV, so beside a steep edge they take in its tail.", "The empty d shell of Rb isn't projected on, though those of Ca, Sr and Ba are. So the other atoms' figures take in part of that weight, and can read up to about a fifth higher than they would beside one of those three.", "The rest of the states lies in shells that aren't named, such as most elements' outer s, or in no orbital, as between the atoms. Most metals' empty p shells aren't projected on, so their neighbours' counts and shares take in part of that weight.", "The d shells of Ac and Pa are wide enough to take in part of the neighbours' states, so their weight in the filled states and at the Fermi level can be too high.", "The f shell of Ac is empty in the free atom, so its count is mixed in from other states, and its weight in the filled states and at the Fermi level depends much on the projection.", "These states are calculated without spin–orbit coupling, which would split Rb 4p and Te 5p.", "The remaining notes are on the crystal's structure and ground state.", "Few compounds of Pa have been made, so a missing competing phase is likelier than usual.", "A partly filled 5f shell has several states in r²SCAN, and a calculation can end in one that is up to 0.1 eV per atom above the lowest, with another gap and another ranking of the magnetic orders. In our tests, r²SCAN's volumes for metals with moments on uranium, plutonium or americium ran from 6% too small to 15% too large.", "The ground state's moments on protactinium are the spins alone, without the orbital moments that spin–orbit coupling brings. The real moments on protactinium, and their order, may be quite different, and in many such metals they vanish.", "DFT can miss strong correlation in the 5f bands of protactinium, so the real states at the Fermi level may be quite different.", "r²SCAN+rVV10 can give a metal moments that are too large, or that the real one lacks, and can choose the wrong order."], "caution": "The crystal's structure or ground state is in some doubt; see the notes after the results.", "values": {"filled_shells": {"Rb 4p": {"electrons_per_atom": 6.0, "centre_eV": -12.77, "lower_mark_eV": -12.9, "upper_mark_eV": -12.4}, "Ac 6d": {"electrons_per_atom": 1.9, "centre_eV": null, "lower_mark_eV": null, "upper_mark_eV": -2.3}, "Ac 5f": {"electrons_per_atom": 0.4, "centre_eV": -3.86, "lower_mark_eV": -11.0, "upper_mark_eV": -2.5}, "Pa 6d": {"electrons_per_atom": 2.1, "centre_eV": null, "lower_mark_eV": null, "upper_mark_eV": -3.1}, "Pa 5f": {"electrons_per_atom": 2.1, "centre_eV": -0.57, "lower_mark_eV": -2.9, "upper_mark_eV": 0.0}, "Te 5s": {"electrons_per_atom": 1.7, "centre_eV": -11.62, "lower_mark_eV": -12.4, "upper_mark_eV": -11.4}, "Te 5p": {"electrons_per_atom": 4.7, "centre_eV": -3.29, "lower_mark_eV": -4.3, "upper_mark_eV": -2.6}}, "states_at_the_fermi_level_per_eV_per_atom": 0.47, "mean_states_per_eV_per_atom_in_ranges_from_the_fermi_level": {"−1.5 to 0 eV": 0.11, "−0.3 to 0 eV": 0.43, "0 to 0.3 eV": 0.33, "0 to 1.5 eV": 0.81}, "shares_at_the_fermi_level_percent": {"Pa 5f": 58, "Ac 6d": 21, "Pa 6d": 8, "Te 5p": 5, "Ac 5f": 1, "the rest": 6}, "states_at_the_fermi_level_per_eV_per_atom_of_its_element": {"Ac 6d": 0.6, "Ac 5f": 0.032, "Pa 6d": 0.44, "Pa 5f": 3.23, "Te 5s": 0.004, "Te 5p": 0.049}}, "structure": {"cell": {"a": 8.248, "b": 14.275, "c": 8.88, "beta": 108.03}, "sites": [["Rb", "2a", 0, 0, 0], ["Rb", "4g", 0, 0.3296, 0], ["Ac", "4h", 0, 0.1658, 0.5], ["Pa", "2d", 0, 0.5, 0.5], ["Te", "4i", 0.2522, 0, 0.7153], ["Te", "8j", 0.2313, 0.3395, 0.7137]], "relaxed_in": "r²SCAN+rVV10", "starting_structure": "a calculated one from the Alexandria database"}, "ground_state": {"method": "r²SCAN+rVV10", "program": "our DFT code", "energy_above_hull_meV_per_atom": 26, "magnetic_order": "antiferromagnetic", "kind_of_order_is_decided_in_this_method": false}, "notes_on_the_results": {"notes": ["Part of Ac 6d lies far down, among the s bands, which pull its lower mark down to −11.6 eV, and can pull its centre too, which comes out at −4.33 eV, so neither is given as a value.", "Part of Pa 6d lies far down, among the s bands, which pull its lower mark down to −11.4 eV, and can pull its centre too, which comes out at −4.39 eV, so neither is given as a value.", "Within 1.5 eV of the Fermi level the density of states, per eV and atom and averaged over about 0.1 eV, is highest (1.81) at the upper end of that range. Unaveraged, it is under 0.002, as in a gap or a very light band, from about −2.22 to −0.37 eV.", "The remaining notes are on the crystal's structure and ground state.", "The magnetic order is undecided, since the orders that were compared may have ended in different structures or states.", "In its magnetic order, a distortion shifts atoms by up to 0.01 Å, which is averaged out in the structure that is given."]}, "run_times": {"this_property": ["Our DFT code, r²SCAN+rVV10 single point with density of states (24 atoms, 75 k-points, 320-point k-mesh for the density of states, spin-polarised): 31 min on 16 vCPUs (Intel Xeon)."]}}